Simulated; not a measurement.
{"formula": "CsTbS2", "space_group": "R-3m", "property": "Seebeck coefficient against doping and temperature", "of": {"carriers": "holes"}, "method": {"name": "Boltzmann equation at a constant relaxation time, on HSE06's bands without spin–orbit coupling, as our own script fitted them to its levels and r²SCAN's", "program": "Our DFT code and BoltzTraP2 26.3.1", "known_error": "In our only tests with gaps over 1 eV in r²SCAN, on three oxides and TiCoSb, whose gaps reach 2.2 eV, it fell short of all 14 measured coefficients, typically by a third. Those tests were with spin–orbit coupling. Our checks add no k-points between the lines that a note describes, so a value can occasionally be off by several times what they show, above all where many bands cross near an edge, as in a supercell."}, "notes": ["Each mass is that of one parabolic band with as many holes and the same conductivity or Seebeck coefficient.", "The values without an axis are for grains of all orientations side by side.", "While one sign of carrier conducts, the coefficient depends on how the relaxation time changes with energy, and not on its length. The second set of values has scattering in proportion to the density of states, which in doped crystals missed measurements by more, nearly always falling short, and sometimes had the wrong sign.", "Doping only moves the Fermi level in the static crystal's bands, which is crude at 10²¹ per cm³. Phonon drag and polarons are left out, and whether the crystal can be so doped or so heated isn't calculated.", "The remaining notes are on the crystal's structure and ground state.", "Tb is calculated as trivalent, with its 4f electrons held in the core, so their moment and levels are left out. Its PAW file is pslibrary's, regenerated with an added f projector that was set by agreement with VASP.", "The gap in r²SCAN+rVV10 is usually too narrow, but the 4f levels that are left out, above all Pr's and Tb's, can really lie inside a wide gap, and make the real one narrower still."], "caution": "Some of these results are doubtful; see the notes after them.", "values": {"net_doping_per_cm3": [1e+18, 1e+19, 1e+20, 1e+21], "seebeck_coefficient_microvolt_per_K": {"300 K": [570, 373, 188, 73], "600 K": [683, 486, 293, 139], "900 K": [756, 558, 362, 186]}, "seebeck_coefficient_with_scattering_by_density_of_states_microvolt_per_K": {"300 K": [508, 311, 128, 5], "600 K": [603, 405, 212, 58], "900 K": [669, 471, 276, 109]}, "seebeck_coefficient_by_axis_microvolt_per_K": {"a": {"300 K": [571, 374, 188, 64], "600 K": [678, 480, 287, 130], "900 K": [749, 551, 355, 181]}, "c": {"300 K": [555, 359, 182, 159], "600 K": [747, 550, 362, 201], "900 K": [811, 612, 416, 222]}}, "conductivity_over_relaxation_time_1e18_per_ohm_m_s": {"300 K": [0.032, 0.32, 3.0, 21], "600 K": [0.025, 0.25, 2.4, 19], "900 K": [0.02, 0.2, 2.0, 18]}, "conductivity_over_relaxation_time_by_axis_1e18_per_ohm_m_s": {"a": {"300 K": [0.045, 0.45, 4.3, 29], "600 K": [0.034, 0.34, 3.3, 26], "900 K": [0.027, 0.27, 2.7, 23]}, "c": {"300 K": [0.0063, 0.062, 0.55, 5.8], "600 K": [0.006, 0.06, 0.6, 7.0], "900 K": [0.0066, 0.066, 0.67, 7.1]}}, "fermi_level_below_the_valence_band_top_eV": {"300 K": [-0.11, -0.05, 0.03, 0.15], "600 K": [-0.28, -0.16, -0.04, 0.13], "900 K": [-0.48, -0.3, -0.12, 0.09]}, "conductivity_mass_in_electron_masses": {"300 K": [0.88, 0.89, 0.93, 1.3], "600 K": [1.1, 1.1, 1.2, 1.4], "900 K": [1.4, 1.4, 1.4, 1.6]}, "seebeck_mass_in_electron_masses": {"300 K": [1.8, 1.8, 1.9, 2.5], "600 K": [2.2, 2.2, 2.2, 2.7], "900 K": [2.5, 2.5, 2.6, 2.8]}, "highest_power_factor_over_relaxation_time_1e10_W_per_m_K2_s": {"300 K": null, "600 K": 37, "900 K": 61}, "doping_at_that_power_factor_per_cm3": {"300 K": null, "600 K": 1e+21, "900 K": 1e+21}, "seebeck_coefficient_at_that_power_factor_microvolt_per_K": {"300 K": null, "600 K": 139, "900 K": 186}, "gap_of_these_bands_eV": 2.99}, "structure": {"cell": {"a": 4.073, "c": 24.077}, "sites": [["Cs", "3a", 0, 0, 0], ["Tb", "3b", 0, 0, 0.5], ["S", "6c", 0, 0, 0.2279]], "relaxed_in": "r²SCAN+rVV10", "starting_structure": "a calculated one from the Materials Project"}, "ground_state": {"method": "r²SCAN+rVV10", "program": "our DFT code", "energy_above_hull_meV_per_atom": 0, "magnetic_order_without_4f_moments": "none"}, "notes_on_the_results": {"notes": ["The bands are r²SCAN's, corrected by a fit to HSE06's own levels at 56 k-points. Near the edges the fit misses a point that is left out of it by about 1 meV, on average.", "The bands have a gap of 2.99 eV, against a gap of 2.45 eV in r²SCAN. The 4f electrons of Tb are held in the core. That leaves out their moments, which would scatter the carriers, and their levels, which may lie in the gap and trap them.", "Within 0.3 eV of their top, the valence bands have maxima at Γ (one valley, shared by 2 bands), at Γ (one valley, 0.14 eV lower) and at a point near k = (0.23, 0.01, 1.03) (6 valleys, 0.21 eV lower). Here k is in the reciprocal axes of the conventional cell. Valleys with a barrier of under 15 meV between them count as one. Where two bands cross, the interpolation can make the crossing look like a valley.", "These bands leave out spin–orbit coupling, which our DFT code can't give with the PAW files that we made to hold 4f in the core. It would change the coefficient wherever it splits or moves a band's edge, and may well split the holes', which several bands share. In VASP's r²SCAN, the bands have a gap of 2.41 eV with it, and a gap of 2.47 eV without.", "The sums count the calculated bands' states within 1.2 eV of the band edges, with BoltzTraP2's limit on the Fermi function's argument (fd._FD_XMAX) set to 60. For the second set, our script finds the mean squared velocity at each energy in bins of 0.005 meV, on up to eight randomly shifted k-meshes.", "BoltzTraP2 interpolated the bands from 1,266 k-points that symmetry leaves distinct, and misses further points near the edges by about 1 meV. The crystal's lattice planes lie up to 8.0 Å apart, so each k-point near a band edge was put on a line of 16 across the zone, at right angles to those planes. As a check, the sums were repeated with lines of half as many, and with a Fourier series that is smoother from one line to the next, each time with other random shifts. That changes the given tables of Seebeck coefficients and conductivities by 5% or less, with a coefficient's size taken as at least 86 μV/K and at most 500. Any that it changes by over 5%, or doesn't give, is null, as is an axis's coefficient wherever its conductivity is. So is any mass or power factor that rests on one, or itself changes by over 10%, or whose best doping isn't settled.", "The highest power factor is sought among the dopings of 10¹⁷ to 10²¹ per cm³ that give the coefficient the carriers' own sign, and leave the Fermi level within 0.5 eV of the gap. At 600 and 900 K it is still rising at one of those limits."]}, "run_times": {"this_property": ["Our DFT code, r²SCAN single point, 2 runs (4 atoms): 8 s (100 k-points) and 13 s (392 k-points) on 4 vCPUs (Intel Xeon).", "Our DFT code, r²SCAN single point with band energies, 6 runs (4 atoms, 100 k-points): from 9 s (bands at 8 k-points) to 23 s (bands at 141 k-points) on 4 vCPUs (Intel Xeon), summing to 87 s.", "Gaussian-process model of a hybrid's correction to the bands, 3 runs: 1 s each on 4 vCPUs (AMD EPYC), summing to 3 s.", "Our DFT code, HSE06 single point with band energies, 2 runs (4 atoms, 49 k-points, light settings): 51 s (bands at 20 k-points) and 71 s (bands at 28 k-points) on 16 vCPUs (Intel Xeon).", "Our DFT code, r²SCAN single point with band energies, 5 runs (4 atoms, 100 k-points, bands at 201 k-points): 14 to 19 s each on 16 vCPUs (Intel Xeon), summing to 79 s.", "BoltzTraP2, band interpolation and Boltzmann transport, 3 runs (4 atoms, 4 bands): from 11 s (642 irreducible k-points) to 15 s (1,266 irreducible k-points) on 4 vCPUs (AMD EPYC), summing to 37 s.", "BoltzTraP2, band interpolation and search for valleys (4 atoms, 4 bands, 267 irreducible k-points): 4 s on 4 vCPUs (AMD EPYC).", "Together these used 64 vCPU-minutes."]}}